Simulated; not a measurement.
{"formula": "KC3O3", "space_group": "Fddd", "property": "spin–orbit splittings at the band edges", "method": {"name": "r²SCAN with spin–orbit coupling", "program": "dft", "known_error": "In our tests on 11 semiconductors with no atom heavier than tellurium, r²SCAN's split-off energies were typically 5% under the measured ones (in Carrier and Wei, arXiv:cond-mat/0403409), while its gaps are usually too narrow, and its spin splittings have had only one test against measurement (Sakano et al., arXiv:1205.3005)."}, "notes": ["The bands, and so the gap, were made self-consistent with spin–orbit coupling, with no atom moved.", "The crystal has an inversion, which with time reversal keeps every level twofold, so no band's spins are split.", "Coordinates of k are in the reciprocal axes of the conventional cell.", "The remaining notes are on the crystal's structure and ground state.", "The gap in r²SCAN is typically 20 to 30% too narrow, by our tests."], "values": {"r²SCAN_gap_without_the_coupling_eV": 1.35, "r²SCAN_gap_with_the_coupling_eV": 1.35, "valence_top_at": "near k = (0.5, 0, 0)", "conduction_bottom_at": "near k = (0, 0.67, 0)", "valence_spin_splitting_meV": 0, "valence_spin_splitting_coefficient_α_eV_Å": 0, "conduction_spin_splitting_meV": 0, "conduction_spin_splitting_coefficient_α_eV_Å": 0}, "structure": {"origin_choice": 2, "cell": {"a": 8.412, "b": 12.119, "c": 15.658}, "sites": [["K", "16f", 0.125, 0.2728, 0.125], ["C", "16g", 0.125, 0.125, 0.5305], ["C", "32h", 0.0267, 0.3699, 0.922], ["O", "16g", 0.125, 0.125, 0.4513], ["O", "32h", 0.0953, 0.3613, 0.2891]], "relaxed_in": "r²SCAN", "starting_structure": "a measured one from the Crystallography Open Database"}, "ground_state": {"method": "r²SCAN", "program": "dft", "energy_above_hull_meV_per_atom": 264, "magnetic_order": "none"}, "notes_on_the_results": {"notes": ["Without the coupling, neither edge is a threefold level that lies clear of the other bands, so no split-off energy is given."]}, "run_times": {"this_property": ["r²SCAN+SOC single point with band energies (28 atoms, 3×3×3 k-mesh, with a search for the band edges over many further k-points): 18 s on 16 vCPUs (AMD EPYC)."]}}